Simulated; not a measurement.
{"formula": "RbLiCaI4", "space_group": "P2_1/m", "property": "orbital make-up of the electronic states", "method": {"name": "r²SCAN+rVV10, with Löwdin's projections of the states", "program": "our DFT code", "known_error": "In our tests on 61 crystals, our DFT code and VASP agreed within 0.05 eV on a centre and 1 point on a share nine times in ten, but another choice of orbitals often changes a share by 10 to 60% of itself, and typically moves a centre by 0.1 eV, or by 0.3 for an early metal's d and 0.7 for a metal's p."}, "notes": ["Our DFT code projects the states on free atoms' orbitals, made orthogonal by Löwdin's method, and our own script averages over energy, so counts and shares are approximate.", "A shell's centre is the mean energy of the middle 80% of its filled states, over all its element's atoms, and its marks are the means around their 10% and 90% points. Its count includes its share of the bonds, so a formally empty shell has one too.", "Energies are from the valence-band top, and states are counted down to −17 eV. A shell may have gaps between its marks, so its centre is a mean and needn't be a level. Weight in a distant band can pull a mark far out, and the centre too.", "The shares of the highest filled and the lowest empty state are means over any states that are degenerate with them. Those within 0.3 eV can differ, since a flatter band nearby can outweigh that state.", "The rest of the states lies in shells that aren't named, such as most elements' outer s, or in no orbital, as between the atoms. Most metals' empty p shells aren't projected on, so their neighbours' counts and shares take in part of that weight.", "The empty d shell of Ca is projected on for the shares, and not for the counts.", "The d shell of Ca is wide enough to take in part of the neighbours' states, so its weight in the filled states can be too high.", "These states are calculated without spin–orbit coupling, which would split I 5p and Rb 4p.", "The remaining notes are on the crystal's structure and ground state.", "The gap of a halide in r²SCAN+rVV10 is typically 25 to 35% too narrow, by our tests.", "With spin–orbit coupling a gap in r²SCAN+rVV10 is usually too narrow, so it needn't be nearer the real one than the gap without."], "structure": {"cell": {"a": 7.377, "b": 7.933, "c": 9.724, "beta": 109.26}, "sites": [["Rb", "2e", 0.2176, 0.25, 0.0497], ["Li", "2e", 0.7691, 0.25, 0.677], ["Ca", "2e", 0.2239, 0.25, 0.5565], ["I", "2e", 0.5323, 0.25, 0.4062], ["I", "2e", 0.5711, 0.25, 0.8613], ["I", "4f", 0.024, 0.5072, 0.7143]], "relaxed_in": "r²SCAN+rVV10", "starting_structure": "a calculated one from the Alexandria database"}, "values": {"filled_shells": {"Rb 4p": {"electrons_per_atom": 6.0, "centre_eV": -10.15, "lower_mark_eV": -10.2, "upper_mark_eV": -10.1}, "I 5p": {"electrons_per_atom": 5.7, "centre_eV": -1.31, "lower_mark_eV": -2.4, "upper_mark_eV": -0.5}}, "shares_within_0.3_eV_of_the_valence_band_top_percent": {"I 5p": 98, "Ca 3d": 1, "the rest": 1}, "shares_within_0.3_eV_of_the_conduction_band_bottom_percent": {"Ca 3d": 63, "I 5p": 2, "the rest": 34}, "shares_of_the_highest_filled_state_percent": {"I 5p": 98, "Ca 3d": 2}, "shares_of_the_lowest_empty_state_percent": {"Ca 3d": 65, "I 5p": 1, "the rest": 34}}, "ground_state": {"method": "r²SCAN+rVV10", "program": "our DFT code", "energy_above_hull_meV_per_atom": 57, "magnetic_order": "none"}, "notes_on_the_results": {"notes": ["The highest energy at which Rb 4p holds most of the states is −10.08 eV, and the next band begins 6.90 eV above that."]}, "run_times": {"this_property": ["Our DFT code, r²SCAN+rVV10 single point with density of states, 2 runs (14 atoms, 48 k-points, 336-point k-mesh for the density of states): 85 to 95 s each on 16 vCPUs (Intel Xeon).", "Of these, the runs added for the analysis of the shells (methods run: r²SCAN+rVV10) used 23 vCPU-minutes.", "Of these, the runs added for the analysis of the band edges (methods run: r²SCAN+rVV10) used 25 vCPU-minutes.", "A calculation may also rest on runs that weren't added for it."]}}